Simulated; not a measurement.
{"title": "Diffusion of Ta through CsCl-type RuSi, by Si vacancies", "series": ["Guests in CsCl-type RuSi, on the Si site", "Ta in silicides, on a non-metal's site"], "method": "Plane-wave PAW DFT in our DFT code, in a neutral periodic cell of the ideal crystal, of fixed size, at 0 K, with no zero-point energy or spin–orbit coupling. The learned potential PET-OMat-S 1.0 proposed starting structures, and gives none of the values. r²SCAN relaxed them with quicker settings: a 2×2×2 k-mesh, a smearing of 0.2 eV, coarser grids, larger cores for a host's late metals, and plane waves that fade out around 390 eV. r²SCAN's energies are single points at those structures, on a 6×6×6 mesh (interpolated from a coarser one) with that cutoff at 450 eV and a search for lower electronic and magnetic states, and are extrapolated from a smearing of 0.1 eV to none. PBEsol, RPBE and optB86b-vdW gave single points on the coarse mesh, with spin only where r²SCAN has moments and with those structures stretched to each one's own lattice, and take r²SCAN's correction for the mesh. Tantalum has 13 valence electrons.", "search": "The potential found 13 forms and tried 67 paths between them. r²SCAN then made 13 relaxations, screened the saddles that could matter by single points, and made 4 climbing-image elastic bands, from bent starts. No saddle's vibrations were calculated. The search allows one vacancy, within 5.3 Å of the guest, and at most one host atom on a wrong site, so it leaves out clusters of vacancies. This is diffusion through the perfect lattice, while in a real film grain boundaries are often much faster.", "definitions": "The migration barrier is the highest saddle of the lowest path found on which the guest can travel without end, over the defect's lowest form. The pair has to travel as a whole, so the vacancy must also get round the guest, or leave it and come back. A binding energy is positive where the two attract. The activation energies are the highest saddle over the lone guest on its site, with and without the cost of making the vacancy, and hold at low temperature while few guests are paired. But where a vacancy costs less than the binding energy, most guests on these sites are paired in equilibrium, so the one with equilibrium vacancies counts from the pair, and equals the migration barrier. Clusters aren't allowed for. A guest that prefers another sort of site has to pay that difference too. A removed host atom goes to a reservoir at either of two limits. Each is where the host meets that pure element (hexagonal close-packed Ru; diamond-cubic Si) or, if that comes first, where the other element's vacancies cost nothing. Each method has its own limits, which are named as in r²SCAN. These are outer bounds, which ignore antisites, the host's other compounds and any that the guest would form. A relaxation volume is by how much the defect would swell a free crystal, and directions are on the conventional cell's three axes.", "known_errors": "Against measurements, the main method's activation energies with equilibrium vacancies, taken at a pure element's chemical potential or midway between the two and not at these records' narrower limits, were 51% off on average (2.25 eV, and at worst 101% too high, for Mo in MoSi₂) for 10 cases in TiC, ZrC, NbC, NiAl, MoSi₂, TiSi₂, CoSi₂ and TiN, and 9 were too high. That misses our mark for the values. The other functionals erred alike. The cell's size and the search's limits explain a part. The rest, which wasn't tested, is probably that real samples are off stoichiometry, and diffuse by clusters of defects or along boundaries. So diffusion in a real film may be many decades faster. The barrier wasn't checked apart from the other terms. In tests, a final mesh 1.6 times as dense moved 9 barriers by 0.01 eV on average (0.4% of their size, and 0.03 eV at most), and 21 vacancies' formation energies by 0.03 eV on average (1.4% of their size, and 0.13 eV at most). Cells of twice the size moved 14 barriers by 0.09 eV on average (3.0% of their size, and 0.39 eV at most), and 12 vacancies' formation energies by 0.07 eV on average (2.3% of their size, and 0.29 eV at most). VASP in our DFT code's place moved 7 barriers by 0.01 eV on average (0.3% of their size, and 0.02 eV at most), and 4 vacancies' formation energies by 0.01 eV on average (0.3% of their size, and 0.02 eV at most). The search can miss a lower path or form. Of 53 routes that a test searched again, twice as hard and with other potentials, 4 ended with a saddle or a resting form over 0.1 eV lower, and 2 with one that much higher, by up to 23% of the barrier. Binding energies are less sure in proportion. The denser mesh moved 7 of them by 0.03 eV on average (9% of their size, and 0.06 eV at most), and the larger cells moved 10 by 0.04 eV (10%, and 0.14 eV at most).", "doubts": ["Some of these results are doubtful; see the notes after them."], "host": {"name": "CsCl-type RuSi", "structure": "CsCl type", "space_group": "Pm-3m (221)", "r²SCAN lattice constants, Å": [2.914, 2.914, 2.914], "r²SCAN bulk modulus, GPa": 279, "supercell": "108 sites, at least 12.36 Å from their images", "formation energy, eV per atom": {"r²SCAN": -0.65, "PBEsol": -0.71, "RPBE": -0.6, "optB86b-vdW": -0.59}, "r²SCAN mean Bader charges, e": {"Ru": -0.78, "Si": 0.78}, "r²SCAN chemical potentials, in eV from the pure elements'": {"Si-rich": {"Ru": -1.3, "Si": 0.0}}}, "values": {"migration barrier, eV": {"r²SCAN": 4.63, "PBEsol": 4.47, "RPBE": 4.11, "optB86b-vdW": 4.23}, "vacancy's formation energy, eV": {"against pure Si": {"PBEsol": 0.92, "RPBE": 0.47, "optB86b-vdW": 0.6}, "Ru-rich (where Si vacancies cost nothing)": {"r²SCAN": 0.0, "PBEsol": 0.0, "RPBE": 0.0, "optB86b-vdW": 0.0}, "Si-rich": {"PBEsol": 0.92, "RPBE": 0.47, "optB86b-vdW": 0.6}}, "activation energy with equilibrium vacancies, eV": {"Ru-rich (where Si vacancies cost nothing)": {"r²SCAN": 4.63, "PBEsol": 4.47, "RPBE": 4.11, "optB86b-vdW": 4.23}, "Si-rich": {"r²SCAN": 4.63, "PBEsol": 5.06, "RPBE": 4.22, "optB86b-vdW": 4.46}}, "binding energy of the lowest pair, eV": {"r²SCAN": 0.31, "PBEsol": 0.33, "RPBE": 0.36, "optB86b-vdW": 0.37}, "activation energy at a fixed concentration of vacancies, eV": {"r²SCAN": 4.33, "PBEsol": 4.14, "RPBE": 3.75, "optB86b-vdW": 3.86}, "r²SCAN binding energy of a pair 5.05 Å apart, eV": 0.31, "the path's highest hop that moves the guest": {"in which": "the guest moves 2.79 Å", "its top over the lowest pair, eV": {"r²SCAN": 4.63, "PBEsol": 4.47, "RPBE": 4.11, "optB86b-vdW": 4.23}}, "directions": "That barrier is for travel in all three dimensions."}, "rates": {"about": "Each is log₁₀ of a rate in s⁻¹, as ν exp(−E/kT) with that functional's energy. ν is 3.9 THz, the frequency in a sine-shaped well of the limiting hop's r²SCAN height, length and mass. That leaves out the entropy and the number of equivalent hops, which can add two or more decades, and an error of 0.1 eV is 0.75 decades at 400 °C.", "one pair's passages over the highest saddle": {"100 °C": {"r²SCAN": -50.0, "PBEsol": -47.8, "RPBE": -42.9, "optB86b-vdW": -44.5}, "400 °C": {"r²SCAN": -22.1, "PBEsol": -20.9, "RPBE": -18.2, "optB86b-vdW": -19.1}, "800 °C": {"r²SCAN": -9.2, "PBEsol": -8.4, "RPBE": -6.7, "optB86b-vdW": -7.3}}}, "the lowest form, in r²SCAN": {"form": "The guest is on a site of Si, 0.03 Å from its centre. Empty site: Si (5.0 Å from the guest).", "guest's nearest atoms' distances, Å": {"Ru": [2.55, 2.58, 2.58, 2.58, 2.6, 2.6, 2.6, 2.62], "Si": [2.91, 2.91, 2.91, 2.94, 2.94, 2.94]}, "guest's Bader charge, e": 1.51, "guest's Bader volume, Å³": 11.1, "guest's moment, μB": 0.0, "relaxation volume, Å³": 1.3, "atoms around the guest (x y z from it, Å)": "Ru 1.47 -1.47 1.47; Ru 1.48 -1.48 -1.51; Ru 1.48 1.51 1.48; Ru -1.51 -1.48 1.48; Ru -1.51 1.51 1.48; Ru 1.48 1.51 -1.51; Ru -1.51 -1.48 -1.51; Ru -1.51 1.51 -1.51; Si 2.91 0.01 -0.01; Si -0.01 -2.91 -0.01; Si -0.01 0.01 2.91; Si -0.02 0.02 -2.94; Si -0.02 2.94 -0.02; Si -2.94 0.02 -0.02"}, "the highest saddle, in r²SCAN": {"on a hop in which": "the guest moves 2.79 Å", "guest's nearest atoms' distances, Å": {"Ru": [2.32, 2.43, 2.43, 2.63], "Si": [2.9, 2.9, 2.9, 2.9]}, "guest's Bader charge, e": 1.44, "guest's Bader volume, Å³": 13.8, "guest's moment, μB": 0.0, "relaxation volume, Å³": 8.1, "atoms around the guest (x y z from it, Å)": "Ru -1.63 0.00 1.64; Ru -1.21 0.00 -2.11; Ru 2.11 0.00 1.21; Ru 1.86 0.00 -1.86; Si -2.53 -1.38 -0.33; Si -2.53 1.38 -0.33; Si 0.34 1.38 2.53; Si 0.34 -1.37 2.53; Ru -1.14 -2.82 1.15; Ru -1.14 2.82 1.15"}, "path": {"about": "Energies here are r²SCAN's with the quicker settings, over form A, which is the lowest with the final ones. These hops can be repeated without end, and each round advances the guest by 2.06 Å along [0 1 1] on average.", "forms": {"A": {"energy, eV": 0.0, "form": "The guest is on a site of Si, 0.03 Å from its centre. Empty site: Si (5.0 Å from the guest)."}, "B": {"energy, eV": 0.04, "form": "The guest is on a site of Si, 0.02 Å from its centre. Empty site: Si (4.1 Å from the guest)."}, "C": {"energy, eV": 0.18, "form": "The guest is on a site of Si, 0.06 Å from its centre. Empty site: Si (2.9 Å from the guest)."}}, "hops": [{"from": "A", "to": "B", "in which": "an atom of Si moves 2.76 Å", "top, eV": 2.08}, {"from": "B", "to": "C", "in which": "an atom of Si moves 2.73 Å", "top, eV": 1.98}, {"from": "C", "to": "C", "in which": "the guest moves 2.79 Å", "top, eV": 4.53}, {"from": "C", "to": "B", "in which": "an atom of Si moves 2.73 Å", "top, eV": 1.98}, {"from": "B", "to": "A", "in which": "an atom of Si moves 2.76 Å", "top, eV": 2.08}]}, "notes_on_the_results": {"doubts": ["In r²SCAN the guest and a vacancy on the Si sites still attract by 0.31 eV when 5.05 Å apart. If that comes from the cell's size, that site's solution, binding and activation energies are off by up to as much."]}, "run_times": ["r²SCAN relaxation of the perfect supercell, in our DFT code (108 atoms): 90 s on 16 vCPUs (Intel Xeon).", "r²SCAN single points at the full cutoff, on the fine mesh with a search for lower electronic states, and on the coarse mesh, in our DFT code, 6 runs (107 to 108 atoms): 42 to 51 s each on one H100.", "single points in PBEsol, RPBE, optB86b-vdW, in our DFT code, 4 runs (107 to 108 atoms): 11 to 21 s each on one H100.", "relaxations of a reference crystal or molecule in each functional, in our DFT code, 8 runs (1 to 8 atoms): 5 to 13 s each on 8 vCPUs (AMD EPYC).", "a search for forms and paths with the learned potential PET-OMat-S 1.0, which only proposes structures (107 atoms): 972 s on 8 vCPUs (AMD EPYC).", "a stretch of the search for the lowest path, which is many r²SCAN relaxations and elastic bands, in our DFT code (107 atoms): 116 s on one H100.", "a search for single sites' forms with the learned potential PET-OMat-S 1.0, which only proposes structures, 2 runs (107 to 108 atoms): 52 to 144 s each on 4 vCPUs (AMD EPYC, Intel Xeon).", "r²SCAN relaxations of one site, in our DFT code, 2 runs (107 to 108 atoms): 81 to 129 s each on 8 vCPUs (AMD EPYC, Intel Xeon 6975P-C)."]}